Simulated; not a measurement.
{"material": "amorphous B₀.₆Ba₀.₄O₁.₃ on GaN", "family": "amorphous insulators on GaN and silicon carbide", "design": {"channel": "GaN", "host": "B", "guest": "Ba", "share": 0.4, "nitrogen": 0}, "what": "one periodic stack of amorphous B₀.₆Ba₀.₄O₁.₃ and GaN(0001), with two interfaces", "formula": "Ba20Ga120B30H18N120O74", "method": "Quenched from the melt with the learned potential PET-MAD, and partly relaxed in r²SCAN with the channel's inner planes held. The barriers use this stack's line-up, HSE06 edges for the channel, and dielectric-dependent PBE0 edges for the vibrating glass. The channel is two mirrored halves, whose backs are capped with hydrogen and face each other across a gap.", "check_against_measurements": {"summary": "Barriers for holes were compared with 18 photoemission values from three groups, mostly of simple oxides on GaN. A change of insulator within one group's values was 0.63 eV off, against 1.03 eV for predicting no change, but among the metal oxides alone it was hardly better than predicting no change. Barriers for electrons failed the same check (1.6 eV off, no better than no change), and oxynitrides, the interface's own dipole and the other properties are unchecked.", "properties": {"barrier for holes": {"bar": "missed, with an error in a change of 0.63 eV, where 0.5 was allowed and predicting no change gives 1.03", "least_change_taken_as_resolved": "0.65 eV"}}, "failed": {"barrier for electrons": "an error in a change of 1.63 eV, against a bar of 0.50 and 1.60 for predicting no change"}}, "known_limit": "Against 12 measured cases on GaN and SiC, ten of this method's conduction edges were within about 0.8 eV, as often high as low. MgO's was about 3 eV too low, and that of an oxide of Al and Ti 1.5 eV too high. So a change in the barrier for electrons between insulators was no better than predicting none.", "caveats": ["By our own rule, a cell is partly crystallised if its cations' strongest Bragg peak is over half a perfect crystal's. Glassy ones have 0.15 to 0.4 of it, and some lie between.", "The hybrid's gaps of these glasses can miss those of real films by about 2 eV either way. Silica's is 9.9 eV against a measured 8.9 (Afanas'ev and Stesmans, 2000), and MgO's barriers on GaN are 2.3 eV for holes and 0.1 for electrons, against a measured 1.2 and 2.8 (Supardan and colleagues, 2019)."], "quench_ps": 13.8, "partly_crystallised": false, "strongest_bragg_peak_of_the_cations": 0.16, "barriers_ev": {"electrons": 2.172, "holes": 1.61}, "r2scan_gap_at_one_k_point_ev": 2.287, "largest_force_left_ev_angstrom": 0.229, "structure_from_learned_potential": {"lattice_angstrom": [[9.567, 5.524, 0.0], [-9.567, 5.524, 0.0], [0.0, 0.0, 51.616]], "sites_fractional": [["Ga", 0.006, 0.507, 0.5462], ["Ga", 0.1682, 0.8308, 0.5439], ["Ga", 0.0004, 0.9991, 0.5437], ["Ga", 0.1545, 0.3206, 0.5432], ["Ga", 0.3279, 0.6634, 0.5438], ["Ga", 0.3316, 0.1713, 0.5458], ["Ga", 0.5005, 0.4991, 0.5426], ["Ga", 0.667, 0.8332, 0.5423], ["Ga", 0.4956, 0.996, 0.5412], ["Ga", 0.6643, 0.3272, 0.5443], ["Ga", 0.8305, 0.6642, 0.5424], ["Ga", 0.8305, 0.1649, 0.543], ["N", 0.1662, 0.6663, 0.5299], ["N", 0.3306, 0.0023, 0.5318], ["N", 0.1647, 0.1629, 0.5302], ["N", 0.3272, 0.4928, 0.5329], ["N", 0.4974, 0.8285, 0.5311], ["N", 0.502, 0.3337, 0.5316], ["N", 0.6653, 0.6658, 0.5294], ["N", 0.8337, 0.9998, 0.5312], ["N", 0.6642, 0.1635, 0.5295], ["N", 0.833, 0.4968, 0.5329], ["N", 0.9997, 0.8314, 0.5321], ["N", 0.9954, 0.3355, 0.5319], ["Ga", 0.1662, 0.6664, 0.4931], ["Ga", 0.3323, 0.0007, 0.4937], ["Ga", 0.167, 0.1662, 0.4932], ["Ga", 0.3323, 0.4989, 0.4939], ["Ga", 0.4995, 0.8323, 0.4931], ["Ga", 0.5003, 0.3327, 0.4937], ["Ga", 0.6666, 0.6664, 0.4925], ["Ga", 0.8338, 0.0003, 0.4933], ["Ga", 0.6668, 0.1668, 0.4927], ["Ga", 0.8337, 0.4989, 0.4941], ["Ga", 0.0005, 0.8335, 0.4937], ["Ga", 0.9993, 0.3344, 0.4938], ["N", 0.0, 0.5, 0.4809], ["N", 0.1667, 0.8333, 0.4809], ["N", 0.0, 0.0, 0.4809], ["N", 0.1667, 0.3333, 0.4809], ["N", 0.3333, 0.6667, 0.4809], ["N", 0.3333, 0.1667, 0.4809], ["N", 0.5, 0.5, 0.4809], ["N", 0.6667, 0.8333, 0.4809], ["N", 0.5, 0.0, 0.4809], ["N", 0.6667, 0.3333, 0.4809], ["N", 0.8333, 0.6667, 0.4809], ["N", 0.8333, 0.1667, 0.4809], ["Ga", 0.0, 0.5, 0.4429], ["Ga", 0.1667, 0.8333, 0.4429], ["Ga", 0.0, 0.0, 0.4429], ["Ga", 0.1667, 0.3333, 0.4429], ["Ga", 0.3333, 0.6667, 0.4429], ["Ga", 0.3333, 0.1667, 0.4429], ["Ga", 0.5, 0.5, 0.4429], ["Ga", 0.6667, 0.8333, 0.4429], ["Ga", 0.5, 0.0, 0.4429], ["Ga", 0.6667, 0.3333, 0.4429], ["Ga", 0.8333, 0.6667, 0.4429], ["Ga", 0.8333, 0.1667, 0.4429], ["N", 0.1667, 0.6667, 0.4305], ["N", 0.3333, 1.0, 0.4305], ["N", 0.1667, 0.1667, 0.4305], ["N", 0.3333, 0.5, 0.4305], ["N", 0.5, 0.8333, 0.4305], ["N", 0.5, 0.3333, 0.4305], ["N", 0.6667, 0.6667, 0.4305], ["N", 0.8333, 1.0, 0.4305], ["N", 0.6667, 0.1667, 0.4305], ["N", 0.8333, 0.5, 0.4305], ["N", 0.0, 0.8333, 0.4305], ["N", 1.0, 0.3333, 0.4305], ["Ga", 0.1667, 0.6667, 0.3926], ["Ga", 0.3333, 1.0, 0.3926], ["Ga", 0.1667, 0.1667, 0.3926], ["Ga", 0.3333, 0.5, 0.3926], ["Ga", 0.5, 0.8333, 0.3926], ["Ga", 0.5, 0.3333, 0.3926], ["Ga", 0.6667, 0.6667, 0.3926], ["Ga", 0.8333, 1.0, 0.3926], ["Ga", 0.6667, 0.1667, 0.3926], ["Ga", 0.8333, 0.5, 0.3926], ["Ga", 0.0, 0.8333, 0.3926], ["Ga", 1.0, 0.3333, 0.3926], ["N", 0.0, 0.5, 0.3802], ["N", 0.1667, 0.8333, 0.3802], ["N", 0.0, 0.0, 0.3802], ["N", 0.1667, 0.3333, 0.3802], ["N", 0.3333, 0.6667, 0.3802], ["N", 0.3333, 0.1667, 0.3802], ["N", 0.5, 0.5, 0.3802], ["N", 0.6667, 0.8333, 0.3802], ["N", 0.5, 0.0, 0.3802], ["N", 0.6667, 0.3333, 0.3802], ["N", 0.8333, 0.6667, 0.3802], ["N", 0.8333, 0.1667, 0.3802], ["Ga", 0.0, 0.5, 0.3423], ["Ga", 0.1667, 0.8333, 0.3423], ["Ga", 0.0, 0.0, 0.3423], ["Ga", 0.1667, 0.3333, 0.3423], ["Ga", 0.3333, 0.6667, 0.3423], ["Ga", 0.3333, 0.1667, 0.3423], ["Ga", 0.5, 0.5, 0.3423], ["Ga", 0.6667, 0.8333, 0.3423], ["Ga", 0.5, 0.0, 0.3423], ["Ga", 0.6667, 0.3333, 0.3423], ["Ga", 0.8333, 0.6667, 0.3423], ["Ga", 0.8333, 0.1667, 0.3423], ["N", 0.1667, 0.6667, 0.3299], ["N", 0.3333, 1.0, 0.3299], ["N", 0.1667, 0.1667, 0.3299], ["N", 0.3333, 0.5, 0.3299], ["N", 0.5, 0.8333, 0.3299], ["N", 0.5, 0.3333, 0.3299], ["N", 0.6667, 0.6667, 0.3299], ["N", 0.8333, 1.0, 0.3299], ["N", 0.6667, 0.1667, 0.3299], ["N", 0.8333, 0.5, 0.3299], ["N", 0.0, 0.8333, 0.3299], ["N", 1.0, 0.3333, 0.3299], ["H", 0.3333, 1.0, 0.3102], ["H", 0.1667, 0.1667, 0.3102], ["H", 0.3333, 0.5, 0.3102], ["H", 0.5, 0.8333, 0.3102], ["H", 0.6667, 0.6667, 0.3102], ["H", 0.6667, 0.1667, 0.3102], ["H", 0.8333, 0.5, 0.3102], ["H", 0.0, 0.8333, 0.3102], ["H", 1.0, 0.3333, 0.3102], ["Ga", 0.9958, 0.5006, 0.0004], ["Ga", 0.1629, 0.8335, 0.0], ["Ga", 0.9947, 0.9981, 0.9996], ["Ga", 0.1647, 0.3295, 0.9998], ["Ga", 0.3312, 0.6697, 0.9993], ["Ga", 0.3291, 0.1657, 0.0001], ["Ga", 0.4977, 0.5045, 0.9986], ["Ga", 0.669, 0.8373, 0.0025], ["Ga", 0.4986, 0.002, 0.9997], ["Ga", 0.6693, 0.3378, 0.0014], ["Ga", 0.829, 0.664, 0.0018], ["Ga", 0.8315, 0.167, 0.9994], ["N", 0.1634, 0.6664, 0.0122], ["N", 0.3315, 0.0013, 0.0124], ["N", 0.1617, 0.1618, 0.0127], ["N", 0.3299, 0.502, 0.0114], ["N", 0.4995, 0.8353, 0.0123], ["N", 0.4985, 0.3361, 0.0112], ["N", 0.6629, 0.6662, 0.0131], ["N", 0.835, 0.005, 0.0135], ["N", 0.6639, 0.1661, 0.0122], ["N", 0.8324, 0.5012, 0.0142], ["N", 0.9978, 0.8326, 0.0122], ["N", 0.9997, 0.3334, 0.0116], ["Ga", 0.1662, 0.6665, 0.0501], ["Ga", 0.3333, 0.0004, 0.0502], ["Ga", 0.1657, 0.1656, 0.0503], ["Ga", 0.3331, 0.5006, 0.0497], ["Ga", 0.4996, 0.8336, 0.0502], ["Ga", 0.4999, 0.3342, 0.0497], ["Ga", 0.6658, 0.6659, 0.0506], ["Ga", 0.8345, 0.0015, 0.0507], ["Ga", 0.6664, 0.166, 0.0501], ["Ga", 0.8337, 0.5002, 0.0511], ["Ga", 0.0003, 0.8336, 0.0502], ["Ga", 0.0001, 0.3331, 0.0498], ["N", 0.0, 0.5, 0.0627], ["N", 0.1667, 0.8333, 0.0627], ["N", 0.0, 0.0, 0.0627], ["N", 0.1667, 0.3333, 0.0627], ["N", 0.3333, 0.6667, 0.0627], ["N", 0.3333, 0.1667, 0.0627], ["N", 0.5, 0.5, 0.0627], ["N", 0.6667, 0.8333, 0.0627], ["N", 0.5, 0.0, 0.0627], ["N", 0.6667, 0.3333, 0.0627], ["N", 0.8333, 0.6667, 0.0627], ["N", 0.8333, 0.1667, 0.0627], ["Ga", 0.0, 0.5, 0.1006], ["Ga", 0.1667, 0.8333, 0.1006], ["Ga", 0.0, 0.0, 0.1006], ["Ga", 0.1667, 0.3333, 0.1006], ["Ga", 0.3333, 0.6667, 0.1006], ["Ga", 0.3333, 0.1667, 0.1006], ["Ga", 0.5, 0.5, 0.1006], ["Ga", 0.6667, 0.8333, 0.1006], ["Ga", 0.5, 0.0, 0.1006], ["Ga", 0.6667, 0.3333, 0.1006], ["Ga", 0.8333, 0.6667, 0.1006], ["Ga", 0.8333, 0.1667, 0.1006], ["N", 0.1667, 0.6667, 0.113], ["N", 0.3333, 1.0, 0.113], ["N", 0.1667, 0.1667, 0.113], ["N", 0.3333, 0.5, 0.113], ["N", 0.5, 0.8333, 0.113], ["N", 0.5, 0.3333, 0.113], ["N", 0.6667, 0.6667, 0.113], ["N", 0.8333, 1.0, 0.113], ["N", 0.6667, 0.1667, 0.113], ["N", 0.8333, 0.5, 0.113], ["N", 0.0, 0.8333, 0.113], ["N", 1.0, 0.3333, 0.113], ["Ga", 0.1667, 0.6667, 0.151], ["Ga", 0.3333, 1.0, 0.151], ["Ga", 0.1667, 0.1667, 0.151], ["Ga", 0.3333, 0.5, 0.151], ["Ga", 0.5, 0.8333, 0.151], ["Ga", 0.5, 0.3333, 0.151], ["Ga", 0.6667, 0.6667, 0.151], ["Ga", 0.8333, 1.0, 0.151], ["Ga", 0.6667, 0.1667, 0.151], ["Ga", 0.8333, 0.5, 0.151], ["Ga", 0.0, 0.8333, 0.151], ["Ga", 1.0, 0.3333, 0.151], ["N", 0.0, 0.5, 0.1634], ["N", 0.1667, 0.8333, 0.1634], ["N", 0.0, 0.0, 0.1634], ["N", 0.1667, 0.3333, 0.1634], ["N", 0.3333, 0.6667, 0.1634], ["N", 0.3333, 0.1667, 0.1634], ["N", 0.5, 0.5, 0.1634], ["N", 0.6667, 0.8333, 0.1634], ["N", 0.5, 0.0, 0.1634], ["N", 0.6667, 0.3333, 0.1634], ["N", 0.8333, 0.6667, 0.1634], ["N", 0.8333, 0.1667, 0.1634], ["Ga", 0.0, 0.5, 0.2013], ["Ga", 0.1667, 0.8333, 0.2013], ["Ga", 0.0, 0.0, 0.2013], ["Ga", 0.1667, 0.3333, 0.2013], ["Ga", 0.3333, 0.6667, 0.2013], ["Ga", 0.3333, 0.1667, 0.2013], ["Ga", 0.5, 0.5, 0.2013], ["Ga", 0.6667, 0.8333, 0.2013], ["Ga", 0.5, 0.0, 0.2013], ["Ga", 0.6667, 0.3333, 0.2013], ["Ga", 0.8333, 0.6667, 0.2013], ["Ga", 0.8333, 0.1667, 0.2013], ["N", 0.1667, 0.6667, 0.2137], ["N", 0.3333, 1.0, 0.2137], ["N", 0.1667, 0.1667, 0.2137], ["N", 0.3333, 0.5, 0.2137], ["N", 0.5, 0.8333, 0.2137], ["N", 0.5, 0.3333, 0.2137], ["N", 0.6667, 0.6667, 0.2137], ["N", 0.8333, 1.0, 0.2137], ["N", 0.6667, 0.1667, 0.2137], ["N", 0.8333, 0.5, 0.2137], ["N", 0.0, 0.8333, 0.2137], ["N", 1.0, 0.3333, 0.2137], ["H", 0.3333, 1.0, 0.2334], ["H", 0.1667, 0.1667, 0.2334], ["H", 0.3333, 0.5, 0.2334], ["H", 0.5, 0.8333, 0.2334], ["H", 0.6667, 0.6667, 0.2334], ["H", 0.6667, 0.1667, 0.2334], ["H", 0.8333, 0.5, 0.2334], ["H", 0.0, 0.8333, 0.2334], ["H", 1.0, 0.3333, 0.2334], ["O", 0.5268, 0.0165, 0.5771], ["Ba", 0.6838, 0.7136, 0.6952], ["O", 0.5277, 0.1345, 0.7226], ["B", 0.183, 0.594, 0.6333], ["O", 0.0547, 0.506, 0.6434], ["O", 0.0858, 0.9946, 0.8788], ["Ba", 0.8548, 0.2855, 0.6228], ["B", 0.8352, 0.3878, 0.9559], ["O", 0.7765, 0.1388, 0.5782], ["B", 0.6527, 0.1419, 0.5788], ["Ba", 0.5806, 0.7176, 0.7688], ["O", 0.7931, 0.7806, 0.9345], ["B", 0.8238, 0.8701, 0.9567], ["B", 0.5228, 0.4454, 0.7474], ["O", 0.1896, 0.308, 0.9652], ["Ba", 0.4051, 0.8788, 0.709], ["O", 0.7094, 0.5357, 0.9272], ["B", 0.7636, 0.6472, 0.9437], ["Ba", 0.7671, 0.7859, 0.8553], ["B", 0.6176, 0.5527, 0.6375], ["O", 0.8419, 0.5962, 0.6842], ["O", 0.0088, 0.1012, 0.7441], ["O", 0.2291, 0.212, 0.6507], ["B", 0.7082, 0.5418, 0.8989], ["O", 0.1202, 0.2278, 0.8809], ["B", 0.9695, 0.7077, 0.8109], ["O", 0.4967, 0.5377, 0.9636], ["O", 0.8585, 0.1573, 0.6659], ["O", 0.7895, 0.6634, 0.578], ["Ba", 0.8123, 0.2006, 0.7232], ["O", 0.3295, 0.2061, 0.5797], ["Ba", 0.3564, 0.4397, 0.8801], ["O", 0.958, 0.9514, 0.9642], ["B", 0.4498, 0.4238, 0.8226], ["O", 0.6403, 0.558, 0.7389], ["O", 0.5949, 0.0768, 0.6291], ["O", 0.5525, 0.8542, 0.8729], ["O", 0.5398, 0.5469, 0.5783], ["O", 0.1468, 0.5281, 0.8754], ["O", 0.0458, 0.555, 0.581], ["O", 0.0654, 0.1607, 0.6173], ["O", 0.298, 0.5816, 0.6383], ["O", 0.4672, 0.8929, 0.7683], ["O", 0.9603, 0.4805, 0.9654], ["O", 0.6817, 0.6845, 0.6366], ["Ba", 0.9709, 0.7403, 0.6156], ["Ba", 0.1319, 0.3645, 0.6737], ["B", 0.1738, 0.6519, 0.8791], ["O", 0.7744, 0.9749, 0.6975], ["Ba", 0.5367, 0.2488, 0.9267], ["O", 0.4535, 0.974, 0.9634], ["Ba", 0.9059, 0.258, 0.8821], ["O", 0.5185, 0.5535, 0.8269], ["B", 0.0544, 0.141, 0.5902], ["O", 0.6128, 0.9701, 0.6679], ["O", 0.7039, 0.3422, 0.9663], ["O", 0.2018, 0.7757, 0.8835], ["O", 0.9049, 0.0422, 0.8658], ["O", 0.1835, 0.811, 0.579], ["O", 0.3039, 0.6686, 0.5789], ["O", 0.0633, 0.0432, 0.8056], ["B", 0.7577, 0.0364, 0.6761], ["B", 0.2837, 0.2777, 0.9552], ["O", 0.8215, 0.649, 0.888], ["O", 0.762, 0.0895, 0.9193], ["B", 0.8028, 0.1792, 0.9392], ["O", 0.4119, 0.4862, 0.6953], ["O", 0.4816, 0.307, 0.7381], ["O", 0.1984, 0.703, 0.6165], ["O", 0.9411, 0.6426, 0.7901], ["B", 0.0377, 0.088, 0.8752], ["Ba", 0.3219, 0.399, 0.6073], ["Ba", 0.4449, 0.2597, 0.6823], ["O", 0.3342, 0.7259, 0.9646], ["Ba", 0.0476, 0.8334, 0.9174], ["O", 0.6573, 0.2691, 0.5792], ["O", 0.706, 0.8566, 0.9676], ["O", 0.5929, 0.4333, 0.8884], ["Ba", 0.5112, 0.8112, 0.6135], ["O", 0.1687, 0.6853, 0.7255], ["O", 0.4555, 0.5883, 0.9202], ["B", 0.9335, 0.9712, 0.7405], ["O", 0.5495, 0.4217, 0.6385], ["O", 0.0006, 0.4451, 0.7174], ["Ba", 0.2599, 0.1956, 0.7715], ["O", 0.3394, 0.0038, 0.7891], ["O", 0.8191, 0.154, 0.9642], ["B", 0.1819, 0.6798, 0.5876], ["O", 0.3238, 0.1861, 0.9642], ["B", 0.7934, 0.4676, 0.68], ["B", 0.5775, 0.2545, 0.7365], ["Ba", 0.5532, 0.841, 0.9288], ["O", 0.8602, 0.84, 0.7389], ["O", 0.8028, 0.8805, 0.8032], ["O", 0.2005, 0.8439, 0.964], ["Ba", 0.2421, 0.0014, 0.8428], ["O", 0.473, 0.6922, 0.721], ["O", 0.8139, 0.6422, 0.9668], ["O", 0.1071, 0.9786, 0.6335], ["B", 0.549, 0.0351, 0.6536], ["O", 0.9982, 0.7743, 0.8321], ["O", 0.0945, 0.266, 0.5775], ["Ba", 0.3535, 0.0482, 0.6106], ["O", 0.4342, 0.4512, 0.7651], ["O", 0.0071, 0.0139, 0.5794], ["O", 0.7054, 0.3267, 0.7469], ["B", 0.3265, 0.8466, 0.9634], ["O", 0.4345, 0.031, 0.6639], ["O", 0.2346, 0.5089, 0.7159], ["O", 0.7314, 0.3378, 0.6763], ["O", 0.3722, 0.2923, 0.8214], ["O", 0.4988, 0.0505, 0.8697], ["O", 0.8274, 0.3168, 0.9324], ["B", 0.933, 0.9632, 0.8041], ["B", 0.4397, 0.5012, 0.9394], ["B", 0.4039, 0.9488, 0.7786], ["O", 0.6701, 0.7953, 0.5779], ["B", 0.1311, 0.1092, 0.6353], ["O", 0.3597, 0.3542, 0.9331], ["B", 0.379, 0.5639, 0.7112], ["B", 0.6676, 0.6691, 0.5789], ["Ba", 0.8956, 0.5917, 0.7412], ["B", 0.1343, 0.553, 0.7203], ["B", 0.5253, 0.9519, 0.8706]]}, "structure_after_r2scan": {"lattice_angstrom": [[9.567, 5.524, 0.0], [-9.567, 5.524, 0.0], [0.0, 0.0, 51.616]], "sites_fractional": [["Ga", 0.0077, 0.5083, 0.5464], ["Ga", 0.1698, 0.8319, 0.5438], ["Ga", 0.0016, 0.9999, 0.5441], ["Ga", 0.1549, 0.3206, 0.5433], ["Ga", 0.3293, 0.6643, 0.5436], ["Ga", 0.3327, 0.1719, 0.5459], ["Ga", 0.5018, 0.5002, 0.5425], ["Ga", 0.6686, 0.8341, 0.5422], ["Ga", 0.4975, 0.9973, 0.5415], ["Ga", 0.6657, 0.3283, 0.5444], ["Ga", 0.8321, 0.6647, 0.5424], ["Ga", 0.8316, 0.166, 0.5432], ["N", 0.1674, 0.6671, 0.5299], ["N", 0.3325, 0.0032, 0.5318], ["N", 0.1655, 0.1633, 0.5303], ["N", 0.3281, 0.4932, 0.5329], ["N", 0.4991, 0.8298, 0.5312], ["N", 0.5032, 0.3345, 0.5317], ["N", 0.6669, 0.6668, 0.5293], ["N", 0.8352, 0.0011, 0.5313], ["N", 0.6656, 0.1647, 0.5296], ["N", 0.8345, 0.4975, 0.5329], ["N", 0.0009, 0.8323, 0.5321], ["N", 0.9966, 0.3364, 0.532], ["Ga", 0.1662, 0.6665, 0.4931], ["Ga", 0.3327, 0.001, 0.4938], ["Ga", 0.167, 0.1662, 0.4932], ["Ga", 0.3322, 0.4989, 0.4939], ["Ga", 0.4997, 0.8327, 0.4932], ["Ga", 0.5004, 0.3328, 0.4938], ["Ga", 0.6668, 0.6666, 0.4924], ["Ga", 0.8341, 0.0007, 0.4934], ["Ga", 0.6668, 0.1669, 0.4927], ["Ga", 0.8338, 0.499, 0.4942], ["Ga", 0.0006, 0.8337, 0.4938], ["Ga", 0.9994, 0.3346, 0.4938], ["N", 0.0, 0.5, 0.4809], ["N", 0.1667, 0.8333, 0.4809], ["N", 0.0, 0.0, 0.4809], ["N", 0.1667, 0.3333, 0.4809], ["N", 0.3333, 0.6667, 0.4809], ["N", 0.3333, 0.1667, 0.4809], ["N", 0.5, 0.5, 0.4809], ["N", 0.6667, 0.8333, 0.4809], ["N", 0.5, 0.0, 0.4809], ["N", 0.6667, 0.3333, 0.4809], ["N", 0.8333, 0.6667, 0.4809], ["N", 0.8333, 0.1667, 0.4809], ["Ga", 0.0, 0.5, 0.4429], ["Ga", 0.1667, 0.8333, 0.4429], ["Ga", 0.0, 0.0, 0.4429], ["Ga", 0.1667, 0.3333, 0.4429], ["Ga", 0.3333, 0.6667, 0.4429], ["Ga", 0.3333, 0.1667, 0.4429], ["Ga", 0.5, 0.5, 0.4429], ["Ga", 0.6667, 0.8333, 0.4429], ["Ga", 0.5, 0.0, 0.4429], ["Ga", 0.6667, 0.3333, 0.4429], ["Ga", 0.8333, 0.6667, 0.4429], ["Ga", 0.8333, 0.1667, 0.4429], ["N", 0.1667, 0.6667, 0.4305], ["N", 0.3333, 1.0, 0.4305], ["N", 0.1667, 0.1667, 0.4305], ["N", 0.3333, 0.5, 0.4305], ["N", 0.5, 0.8333, 0.4305], ["N", 0.5, 0.3333, 0.4305], ["N", 0.6667, 0.6667, 0.4305], ["N", 0.8333, 1.0, 0.4305], ["N", 0.6667, 0.1667, 0.4305], ["N", 0.8333, 0.5, 0.4305], ["N", 0.0, 0.8333, 0.4305], ["N", 1.0, 0.3333, 0.4305], ["Ga", 0.1667, 0.6667, 0.3926], ["Ga", 0.3333, 1.0, 0.3926], ["Ga", 0.1667, 0.1667, 0.3926], ["Ga", 0.3333, 0.5, 0.3926], ["Ga", 0.5, 0.8333, 0.3926], ["Ga", 0.5, 0.3333, 0.3926], ["Ga", 0.6667, 0.6667, 0.3926], ["Ga", 0.8333, 1.0, 0.3926], ["Ga", 0.6667, 0.1667, 0.3926], ["Ga", 0.8333, 0.5, 0.3926], ["Ga", 0.0, 0.8333, 0.3926], ["Ga", 1.0, 0.3333, 0.3926], ["N", 0.0, 0.5, 0.3802], ["N", 0.1667, 0.8333, 0.3802], ["N", 0.0, 0.0, 0.3802], ["N", 0.1667, 0.3333, 0.3802], ["N", 0.3333, 0.6667, 0.3802], ["N", 0.3333, 0.1667, 0.3802], ["N", 0.5, 0.5, 0.3802], ["N", 0.6667, 0.8333, 0.3802], ["N", 0.5, 0.0, 0.3802], ["N", 0.6667, 0.3333, 0.3802], ["N", 0.8333, 0.6667, 0.3802], ["N", 0.8333, 0.1667, 0.3802], ["Ga", 0.0, 0.5, 0.3423], ["Ga", 0.1667, 0.8333, 0.3423], ["Ga", 0.0, 0.0, 0.3423], ["Ga", 0.1667, 0.3333, 0.3423], ["Ga", 0.3333, 0.6667, 0.3423], ["Ga", 0.3333, 0.1667, 0.3423], ["Ga", 0.5, 0.5, 0.3423], ["Ga", 0.6667, 0.8333, 0.3423], ["Ga", 0.5, 0.0, 0.3423], ["Ga", 0.6667, 0.3333, 0.3423], ["Ga", 0.8333, 0.6667, 0.3423], ["Ga", 0.8333, 0.1667, 0.3423], ["N", 0.1667, 0.6667, 0.3299], ["N", 0.3333, 1.0, 0.3299], ["N", 0.1667, 0.1667, 0.3299], ["N", 0.3333, 0.5, 0.3299], ["N", 0.5, 0.8333, 0.3299], ["N", 0.5, 0.3333, 0.3299], ["N", 0.6667, 0.6667, 0.3299], ["N", 0.8333, 1.0, 0.3299], ["N", 0.6667, 0.1667, 0.3299], ["N", 0.8333, 0.5, 0.3299], ["N", 0.0, 0.8333, 0.3299], ["N", 1.0, 0.3333, 0.3299], ["H", 0.3333, 1.0, 0.3102], ["H", 0.1667, 0.1667, 0.3102], ["H", 0.3333, 0.5, 0.3102], ["H", 0.5, 0.8333, 0.3102], ["H", 0.6667, 0.6667, 0.3102], ["H", 0.6667, 0.1667, 0.3102], ["H", 0.8333, 0.5, 0.3102], ["H", 0.0, 0.8333, 0.3102], ["H", 1.0, 0.3333, 0.3102], ["Ga", 0.997, 0.5003, 0.0003], ["Ga", 0.1643, 0.8338, 0.0001], ["Ga", 0.9955, 0.9983, 0.9995], ["Ga", 0.1655, 0.33, 0.9996], ["Ga", 0.3324, 0.6696, 0.9993], ["Ga", 0.3301, 0.1666, 0.0], ["Ga", 0.4994, 0.505, 0.9987], ["Ga", 0.6697, 0.8372, 0.0018], ["Ga", 0.4999, 0.0025, 0.9996], ["Ga", 0.6705, 0.3382, 0.0014], ["Ga", 0.8304, 0.6646, 0.0016], ["Ga", 0.8323, 0.1668, 0.9996], ["N", 0.1646, 0.6665, 0.0122], ["N", 0.3329, 0.0021, 0.0123], ["N", 0.1627, 0.1624, 0.0126], ["N", 0.3313, 0.5022, 0.0114], ["N", 0.5009, 0.8358, 0.0122], ["N", 0.4998, 0.3365, 0.0113], ["N", 0.6644, 0.667, 0.0129], ["N", 0.8354, 0.0044, 0.0134], ["N", 0.665, 0.1664, 0.0122], ["N", 0.8341, 0.502, 0.0141], ["N", 0.9993, 0.8332, 0.0122], ["N", 0.0006, 0.3333, 0.0117], ["Ga", 0.1662, 0.6664, 0.0501], ["Ga", 0.3335, 0.0006, 0.0502], ["Ga", 0.1657, 0.1657, 0.0502], ["Ga", 0.3331, 0.5006, 0.0497], ["Ga", 0.5, 0.8338, 0.0501], ["Ga", 0.5, 0.3342, 0.0498], ["Ga", 0.666, 0.6662, 0.0505], ["Ga", 0.8343, 0.0012, 0.0506], ["Ga", 0.6663, 0.166, 0.0502], ["Ga", 0.8339, 0.5004, 0.0511], ["Ga", 0.0004, 0.8337, 0.0502], ["Ga", 0.0002, 0.3331, 0.0498], ["N", 0.0, 0.5, 0.0627], ["N", 0.1667, 0.8333, 0.0627], ["N", 0.0, 0.0, 0.0627], ["N", 0.1667, 0.3333, 0.0627], ["N", 0.3333, 0.6667, 0.0627], ["N", 0.3333, 0.1667, 0.0627], ["N", 0.5, 0.5, 0.0627], ["N", 0.6667, 0.8333, 0.0627], ["N", 0.5, 0.0, 0.0627], ["N", 0.6667, 0.3333, 0.0627], ["N", 0.8333, 0.6667, 0.0627], ["N", 0.8333, 0.1667, 0.0627], ["Ga", 0.0, 0.5, 0.1006], ["Ga", 0.1667, 0.8333, 0.1006], ["Ga", 0.0, 0.0, 0.1006], ["Ga", 0.1667, 0.3333, 0.1006], ["Ga", 0.3333, 0.6667, 0.1006], ["Ga", 0.3333, 0.1667, 0.1006], ["Ga", 0.5, 0.5, 0.1006], ["Ga", 0.6667, 0.8333, 0.1006], ["Ga", 0.5, 0.0, 0.1006], ["Ga", 0.6667, 0.3333, 0.1006], ["Ga", 0.8333, 0.6667, 0.1006], ["Ga", 0.8333, 0.1667, 0.1006], ["N", 0.1667, 0.6667, 0.113], ["N", 0.3333, 1.0, 0.113], ["N", 0.1667, 0.1667, 0.113], ["N", 0.3333, 0.5, 0.113], ["N", 0.5, 0.8333, 0.113], ["N", 0.5, 0.3333, 0.113], ["N", 0.6667, 0.6667, 0.113], ["N", 0.8333, 1.0, 0.113], ["N", 0.6667, 0.1667, 0.113], ["N", 0.8333, 0.5, 0.113], ["N", 0.0, 0.8333, 0.113], ["N", 1.0, 0.3333, 0.113], ["Ga", 0.1667, 0.6667, 0.151], ["Ga", 0.3333, 1.0, 0.151], ["Ga", 0.1667, 0.1667, 0.151], ["Ga", 0.3333, 0.5, 0.151], ["Ga", 0.5, 0.8333, 0.151], ["Ga", 0.5, 0.3333, 0.151], ["Ga", 0.6667, 0.6667, 0.151], ["Ga", 0.8333, 1.0, 0.151], ["Ga", 0.6667, 0.1667, 0.151], ["Ga", 0.8333, 0.5, 0.151], ["Ga", 0.0, 0.8333, 0.151], ["Ga", 1.0, 0.3333, 0.151], ["N", 0.0, 0.5, 0.1634], ["N", 0.1667, 0.8333, 0.1634], ["N", 0.0, 0.0, 0.1634], ["N", 0.1667, 0.3333, 0.1634], ["N", 0.3333, 0.6667, 0.1634], ["N", 0.3333, 0.1667, 0.1634], ["N", 0.5, 0.5, 0.1634], ["N", 0.6667, 0.8333, 0.1634], ["N", 0.5, 0.0, 0.1634], ["N", 0.6667, 0.3333, 0.1634], ["N", 0.8333, 0.6667, 0.1634], ["N", 0.8333, 0.1667, 0.1634], ["Ga", 0.0, 0.5, 0.2013], ["Ga", 0.1667, 0.8333, 0.2013], ["Ga", 0.0, 0.0, 0.2013], ["Ga", 0.1667, 0.3333, 0.2013], ["Ga", 0.3333, 0.6667, 0.2013], ["Ga", 0.3333, 0.1667, 0.2013], ["Ga", 0.5, 0.5, 0.2013], ["Ga", 0.6667, 0.8333, 0.2013], ["Ga", 0.5, 0.0, 0.2013], ["Ga", 0.6667, 0.3333, 0.2013], ["Ga", 0.8333, 0.6667, 0.2013], ["Ga", 0.8333, 0.1667, 0.2013], ["N", 0.1667, 0.6667, 0.2137], ["N", 0.3333, 1.0, 0.2137], ["N", 0.1667, 0.1667, 0.2137], ["N", 0.3333, 0.5, 0.2137], ["N", 0.5, 0.8333, 0.2137], ["N", 0.5, 0.3333, 0.2137], ["N", 0.6667, 0.6667, 0.2137], ["N", 0.8333, 1.0, 0.2137], ["N", 0.6667, 0.1667, 0.2137], ["N", 0.8333, 0.5, 0.2137], ["N", 0.0, 0.8333, 0.2137], ["N", 1.0, 0.3333, 0.2137], ["H", 0.3333, 1.0, 0.2334], ["H", 0.1667, 0.1667, 0.2334], ["H", 0.3333, 0.5, 0.2334], ["H", 0.5, 0.8333, 0.2334], ["H", 0.6667, 0.6667, 0.2334], ["H", 0.6667, 0.1667, 0.2334], ["H", 0.8333, 0.5, 0.2334], ["H", 0.0, 0.8333, 0.2334], ["H", 1.0, 0.3333, 0.2334], ["O", 0.5306, 0.0196, 0.5773], ["Ba", 0.7311, 0.7448, 0.6942], ["O", 0.5889, 0.174, 0.7208], ["B", 0.1932, 0.602, 0.6335], ["O", 0.0665, 0.5148, 0.6441], ["O", 0.1449, 0.0063, 0.8794], ["Ba", 0.8697, 0.2933, 0.6233], ["B", 0.8365, 0.3838, 0.956], ["O", 0.7811, 0.1449, 0.5784], ["B", 0.6563, 0.1462, 0.5793], ["Ba", 0.6371, 0.7512, 0.7682], ["O", 0.8018, 0.7831, 0.934], ["B", 0.8267, 0.8706, 0.9563], ["B", 0.5882, 0.4841, 0.7465], ["O", 0.19, 0.3107, 0.9649], ["Ba", 0.4656, 0.9102, 0.7101], ["O", 0.7214, 0.5391, 0.9266], ["B", 0.7725, 0.6504, 0.9432], ["Ba", 0.8123, 0.7943, 0.8528], ["B", 0.6248, 0.5622, 0.6371], ["O", 0.8991, 0.6296, 0.6847], ["O", 0.0789, 0.136, 0.7405], ["O", 0.2394, 0.219, 0.6506], ["B", 0.7266, 0.5447, 0.8984], ["O", 0.1758, 0.2375, 0.8769], ["B", 0.0305, 0.7315, 0.8094], ["O", 0.5007, 0.5336, 0.9636], ["O", 0.8768, 0.1823, 0.6724], ["O", 0.7922, 0.6645, 0.578], ["Ba", 0.8666, 0.2225, 0.7302], ["O", 0.3293, 0.2035, 0.5799], ["Ba", 0.3969, 0.4673, 0.8768], ["O", 0.9601, 0.9545, 0.9642], ["B", 0.5112, 0.4601, 0.8187], ["O", 0.7034, 0.5989, 0.7381], ["O", 0.6097, 0.0849, 0.6282], ["O", 0.5566, 0.8106, 0.8698], ["O", 0.5422, 0.5496, 0.5781], ["O", 0.1783, 0.5287, 0.8799], ["O", 0.0493, 0.5577, 0.5812], ["O", 0.0707, 0.1639, 0.6178], ["O", 0.3089, 0.5902, 0.6382], ["O", 0.5455, 0.9483, 0.7675], ["O", 0.9626, 0.4753, 0.9653], ["O", 0.7049, 0.6932, 0.6381], ["Ba", 0.977, 0.745, 0.6153], ["Ba", 0.1568, 0.3832, 0.6747], ["B", 0.2084, 0.6486, 0.8879], ["O", 0.7689, 0.9947, 0.7033], ["Ba", 0.5398, 0.2567, 0.9277], ["O", 0.4555, 0.9736, 0.9632], ["Ba", 0.9569, 0.2605, 0.8862], ["O", 0.5843, 0.5903, 0.8223], ["B", 0.0574, 0.1417, 0.5906], ["O", 0.6389, 0.9845, 0.6668], ["O", 0.7061, 0.3423, 0.9664], ["O", 0.2407, 0.7687, 0.8958], ["O", 0.9505, 0.0409, 0.87], ["O", 0.1871, 0.8137, 0.5789], ["O", 0.3078, 0.6715, 0.5788], ["O", 0.1232, 0.0839, 0.8037], ["B", 0.7704, 0.059, 0.6804], ["B", 0.2851, 0.2813, 0.955], ["O", 0.8416, 0.6521, 0.8878], ["O", 0.7743, 0.0868, 0.9194], ["B", 0.8054, 0.1753, 0.9394], ["O", 0.4664, 0.5148, 0.694], ["O", 0.5422, 0.3488, 0.7352], ["O", 0.2064, 0.7096, 0.6165], ["O", 0.0085, 0.6592, 0.7895], ["B", 0.0909, 0.0943, 0.8754], ["Ba", 0.3234, 0.4022, 0.6068], ["Ba", 0.4786, 0.282, 0.6805], ["O", 0.3382, 0.7255, 0.9646], ["Ba", 0.0628, 0.8389, 0.9181], ["O", 0.6591, 0.2723, 0.5793], ["O", 0.7059, 0.8525, 0.9668], ["O", 0.6137, 0.4352, 0.8873], ["Ba", 0.5179, 0.8172, 0.6128], ["O", 0.2295, 0.7036, 0.7266], ["O", 0.4738, 0.5919, 0.9198], ["B", 0.0049, 0.0053, 0.7375], ["O", 0.5437, 0.4329, 0.6361], ["O", 0.0538, 0.4648, 0.7187], ["Ba", 0.3249, 0.2341, 0.7691], ["O", 0.4037, 0.0473, 0.787], ["O", 0.8175, 0.1498, 0.9645], ["B", 0.187, 0.6839, 0.5876], ["O", 0.3255, 0.1897, 0.9642], ["B", 0.8373, 0.5098, 0.6744], ["B", 0.6363, 0.2938, 0.7346], ["Ba", 0.5548, 0.8421, 0.9273], ["O", 0.932, 0.8747, 0.7359], ["O", 0.8632, 0.9184, 0.8017], ["O", 0.2028, 0.8423, 0.9643], ["Ba", 0.2963, 0.0465, 0.8393], ["O", 0.5194, 0.7104, 0.7219], ["O", 0.8177, 0.6433, 0.9667], ["O", 0.1128, 0.9826, 0.6344], ["B", 0.5708, 0.0478, 0.6532], ["O", 0.0521, 0.8063, 0.8294], ["O", 0.0958, 0.2659, 0.5776], ["Ba", 0.3604, 0.0521, 0.6112], ["O", 0.504, 0.4859, 0.7658], ["O", 0.0088, 0.0142, 0.5799], ["O", 0.7605, 0.3644, 0.7466], ["B", 0.3291, 0.8454, 0.9633], ["O", 0.4613, 0.0481, 0.6647], ["O", 0.2845, 0.5186, 0.7171], ["O", 0.7587, 0.3915, 0.6646], ["O", 0.4288, 0.3292, 0.819], ["O", 0.4951, 0.9963, 0.859], ["O", 0.8268, 0.3113, 0.9325], ["B", 0.9932, 0.0011, 0.8026], ["B", 0.4464, 0.5018, 0.9391], ["B", 0.4759, 0.9986, 0.7774], ["O", 0.6741, 0.7974, 0.5778], ["B", 0.1391, 0.1142, 0.6358], ["O", 0.3595, 0.3564, 0.9327], ["B", 0.4291, 0.5835, 0.7112], ["B", 0.6708, 0.6707, 0.5788], ["Ba", 0.9587, 0.6248, 0.7389], ["B", 0.1901, 0.5698, 0.7217], ["B", 0.525, 0.9026, 0.8638]]}, "definitions": "The barrier for holes is the channel's valence edge less the insulator's, and that for electrons is the insulator's conduction edge less the channel's. By our own rule, the glass's valence edge passes over one filled level for every 20 anions, which in oxides usually puts it 0.2 to 0.7 eV under the highest, and with nitrogen can put it further. Its conduction edge passes over up to as many empty levels that are spread over fewer than ten atoms.", "run_times": ["r²SCAN and HSE06 on the channel's crystal (4 atoms): 11 s on 16 vCPUs (Intel Xeon).", "melt, quench and vibrations of the glass with PET-MAD, 6 runs (115 atoms): 2,493 to 4,988 s each on 4 vCPUs (AMD EPYC).", "r²SCAN relaxation of the glass in the DFT code, 6 runs (115 atoms): 607 to 1,363 s each on 16 vCPUs (Intel Xeon).", "levels of the glass in the DFT code, once with HSE06 and twice with dielectric-dependent PBE0, 6 runs (115 atoms): 420 to 1,497 s each on 16 vCPUs (Intel Xeon).", "melt and quench of the insulator on the channel with PET-MAD, 10 runs (292 atoms): 1,234 to 1,642 s each on 16 vCPUs (AMD EPYC).", "r²SCAN relaxation of the stack in the DFT code, 10 runs (382 atoms): 577 to 1,642 s each on 16 vCPUs (Intel Xeon)."]}